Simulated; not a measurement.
{"formula": "ZnO", "space_group": "P6_3/mmc", "property": "spin–orbit splittings at the band edges", "method": {"name": "r²SCAN with spin–orbit coupling", "program": "dft", "known_error": "In our tests on 11 semiconductors with no atom heavier than tellurium, r²SCAN's split-off energies were typically 5% under the measured ones (in Carrier and Wei, arXiv:cond-mat/0403409), while its gaps are usually too narrow, and its spin splittings have had only one test against measurement (Sakano et al., arXiv:1205.3005)."}, "notes": ["The bands, and so the gap, were made self-consistent with spin–orbit coupling, with no atom moved.", "The crystal has an inversion, which with time reversal keeps every level twofold, so no band's spins are split.", "The remaining notes are on the crystal's structure and ground state.", "The gap of an oxide of Zn, Cd, In or tetravalent Sn in r²SCAN is often half the real one."], "caution": "The crystal's structure or ground state is in some doubt; see the notes after the results.", "structure": {"cell": {"a": 3.417, "c": 4.477}, "sites": [["Zn", "2c", "1/3", "2/3", 0.25], ["O", "2d", "1/3", "2/3", 0.75]], "relaxed_in": "r²SCAN", "starting_structure": "a calculated one from the Open Quantum Materials Database"}, "values": {"r²SCAN_gap_without_the_coupling_eV": 1.49, "r²SCAN_gap_with_the_coupling_eV": 1.48, "valence_top_at": "Γ", "conduction_bottom_at": "Γ", "valence_spin_splitting_meV": 0, "valence_spin_splitting_coefficient_α_eV_Å": 0, "conduction_spin_splitting_meV": 0, "conduction_spin_splitting_coefficient_α_eV_Å": 0}, "measured": ["Measured on ZnO (wurtzite, P63mc): band gap 3.37 eV (bulk).", "Measured on ZnO (wurtzite, P63mc): band gap 3.2 eV.", "Measured on ZnO (P63mc): band gap 3.44 eV."], "ground_state": {"method": "r²SCAN", "program": "dft", "energy_above_hull_meV_per_atom": 59, "magnetic_order": "none"}, "notes_on_the_results": {"notes": ["Without the coupling, neither edge is a threefold level that lies clear of the other bands, so no split-off energy is given.", "The remaining notes are on the crystal's structure and ground state.", "The crystal lies 59 meV per atom above another structure of this formula, a measured one (COD 2300450) in space group P6_3mc."]}, "run_times": {"this_property": ["r²SCAN+SOC single point with band energies (4 atoms, 245 k-points, with a search for the band edges over many further k-points): 9 s on 4 vCPUs (Intel Xeon)."]}}